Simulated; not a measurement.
{"formula": "C7H3Br2NO", "space_group": "P-1", "property": "relaxed structure and formation energy", "method": {"name": "r²SCAN+rVV10", "program": "dft", "known_error": "On molecular and organic crystals with hydrogen in our tests, none with a Hubbard U, it put 14 formation energies 0.1 eV per atom below their measured enthalpies, and made volumes 5% too small, on average. Its competing phases and elements may have used any of our builds. Put on one zero, their energies agreed within 0.13 meV per atom in nine of ten, but about one magnetic run in fifty ended in another state."}, "notes": ["A learned potential took the relaxation's first steps, and DFT finished it. No distortion of lower symmetry was looked for, except any that an order of spins or orbitals brings, so the crystal may be unstable against one.", "The hull is built from a list of measured and predicted phases of these elements, in the same method. Most of those were relaxed by a learned potential and then loosely by DFT, which in a few left the potential's cell as it was.", "The formation energy leaves out zero-point energy, which matters with so much hydrogen.", "The cohesive energy is relative to free atoms, and not to free molecules.", "An organic compound can lie far above the hull and still keep, since its bonds change only over high barriers.", "The groups are judged by their atoms' distances, and leave out bonds to metals.", "A label such as C1 counts that element's sites, in the structure's order.", "The formation energy is relative to graphite, H₂ molecules, O₂ molecules, N₂ molecules and solid Br₂.", "Our list of phases has no other structure of this formula, so none was compared.", "In a crystal of molecules, the gap in r²SCAN+rVV10 was typically 35 to 45% narrower than by G₀W₀ in our tests."], "values": {"formation_energy_eV_per_atom": -0.016, "energy_above_hull_meV_per_atom": 332, "cohesive_energy_eV_per_atom": 5.13, "band_gap_eV": 3.51, "gap_is_direct": false, "least_direct_gap_eV": 3.56, "density_g_per_cm3": 2.45, "volume_Å3_per_atom": 13.38, "magnetic_order": "none", "covalent_groups_of_non_metals_per_formula_unit": {"C7H3Br2NO": 1}, "dimensions_of_bonding": 0, "is_polar": false, "nearest_neighbours_Å": {"H–O": 0.98, "C–H": 1.08, "C–N": 1.16, "C–O": 1.33, "C–C": 1.38, "C–Br": 1.89}, "neighbours": {"C1, C7, C9 and C13": "1 H at 1.08 Å and 2 C at 1.38 to 1.40 Å (C–C–C 119°)", "C2 and C14": "1 N at 1.16 Å and 1 C at 1.42 Å (N–C–C 176 to 177°)", "C3, C5, C10 and C11": "2 C at 1.38 to 1.40 Å (122° apart) and 1 Br at 1.89 Å", "C4 and C12": "3 C at 1.40 to 1.42 Å", "C6 and C8": "1 O at 1.33 Å and 2 C at 1.40 Å", "H1, H3, H4 and H6": "1 C at 1.08 Å", "H2 and H5": "1 O at 0.98 Å, facing 1 N at 2.06 to 2.08 Å (O–H···N 132°)", "O1 and O2": "1 H at 0.98 Å and 1 C at 1.33 Å", "N1 and N2": "1 C at 1.16 Å", "Br1, Br2, Br3 and Br4": "1 C at 1.89 Å"}, "lowest_mixture_of_other_formulas": [{"formula": "C", "share_of_atoms": 0.464}, {"formula": "NH4Br3", "space_group": "Pnma", "share_of_atoms": 0.357, "formation_energy_eV_per_atom": -0.467, "structure_is_by_analogy": true}, {"formula": "CO2", "space_group": "Pa-3", "share_of_atoms": 0.107, "formation_energy_eV_per_atom": -1.384, "structure_is_from": "the Materials Project"}, {"formula": "NH4Br", "space_group": "P-43m", "share_of_atoms": 0.054, "formation_energy_eV_per_atom": -0.6, "structure_is_from": "the Materials Project"}, {"formula": "N2", "space_group": "P4_2/mnm", "share_of_atoms": 0.018, "formation_energy_eV_per_atom": -0.047, "structure_is_from": "the Materials Project"}], "energy_above_that_mixture_meV_per_atom": 332}, "structure": {"cell": {"a": 8.075, "b": 9.014, "c": 11.551, "alpha": 95.13, "beta": 108.1, "gamma": 106.93}, "sites": [["C", "2i", 0.1205, 0.2348, 0.4469], ["C", "2i", 0.1239, 0.4159, 0.62], ["C", "2i", 0.1595, 0.1043, 0.4073], ["C", "2i", 0.1648, 0.2846, 0.5745], ["C", "2i", 0.2327, 0.6222, 0.0715], ["C", "2i", 0.2426, 0.0208, 0.4907], ["C", "2i", 0.247, 0.2038, 0.6606], ["C", "2i", 0.2635, 0.4905, 0.0193], ["C", "2i", 0.2611, 0.6566, 0.1964], ["C", "2i", 0.2842, 0.0738, 0.6177], ["C", "2i", 0.3306, 0.3968, 0.0997], ["C", "2i", 0.3288, 0.5603, 0.2736], ["C", "2i", 0.3655, 0.4302, 0.2255], ["C", "2i", 0.3673, 0.601, 0.4028], ["H", "2i", 0.0544, 0.2969, 0.3812], ["H", "2i", 0.1832, 0.5213, 0.8507], ["H", "2i", 0.2344, 0.7575, 0.2347], ["H", "2i", 0.2793, 0.2424, 0.7589], ["H", "2i", 0.3279, 0.8435, 0.5116], ["H", "2i", 0.4212, 0.3585, 0.2866], ["O", "2i", 0.2303, 0.4489, 0.8987], ["O", "2i", 0.2762, 0.8958, 0.4458], ["N", "2i", 0.0923, 0.5206, 0.6632], ["N", "2i", 0.4003, 0.6404, 0.508], ["Br", "2i", 0.0964, 0.0307, 0.2357], ["Br", "2i", 0.1502, 0.7547, 0.9655], ["Br", "2i", 0.3666, 0.2158, 0.0306], ["Br", "2i", 0.3891, 0.9585, 0.731]], "relaxed_in": "r²SCAN+rVV10", "before_relaxation": {"source": "a measured one from the Crystallography Open Database", "space_group": "P-1", "cell": {"a": 8.244, "b": 9.12, "c": 11.687, "alpha": 95.6, "beta": 108.55, "gamma": 106.13}, "sites": [["C", "2i", 0.1214, 0.2337, 0.4503], ["C", "2i", 0.1232, 0.4164, 0.6214], ["C", "2i", 0.1602, 0.1054, 0.4108], ["C", "2i", 0.1629, 0.2828, 0.5757], ["C", "2i", 0.235, 0.6227, 0.0733], ["C", "2i", 0.2412, 0.0233, 0.4933], ["C", "2i", 0.2438, 0.2029, 0.6612], ["C", "2i", 0.2638, 0.4918, 0.0218], ["C", "2i", 0.2655, 0.6579, 0.1969], ["C", "2i", 0.2809, 0.0742, 0.6186], ["C", "2i", 0.3292, 0.399, 0.0995], ["C", "2i", 0.3313, 0.5626, 0.273], ["C", "2i", 0.3655, 0.4331, 0.2244], ["C", "2i", 0.3704, 0.6033, 0.4032], ["H", "2i", 0.0669, 0.2884, 0.3926], ["H", "2i", 0.1922, 0.5149, 0.8626], ["H", "2i", 0.2423, 0.7459, 0.23], ["H", "2i", 0.2725, 0.2367, 0.7469], ["H", "2i", 0.3238, 0.8586, 0.5066], ["H", "2i", 0.413, 0.3697, 0.2766], ["O", "2i", 0.2313, 0.4505, 0.9], ["O", "2i", 0.2752, 0.8976, 0.4482], ["N", "2i", 0.0903, 0.5194, 0.6612], ["N", "2i", 0.4017, 0.6404, 0.5065], ["Br", "2i", 0.1026, 0.0344, 0.2403], ["Br", "2i", 0.1514, 0.7528, 0.9681], ["Br", "2i", 0.365, 0.2189, 0.0313], ["Br", "2i", 0.3834, 0.9602, 0.7314]]}}, "measured": ["Measured at 174 K: a = 8.244 Å, b = 9.120 Å, c = 11.687 Å, α = 95.60°, β = 108.55° and γ = 106.13° (Britton, Acta Crystallographica B, 2006; COD 2100369). The relaxed volume is 4.3% smaller. In the measured cell, the relaxed fractional coordinates put every atom but H within 0.06 Å of its measured place, and every H within 0.18 Å. A measured place of H is often rough, above all where it was found with X-rays, which hardly see H and put it too near the atom that it is bonded to."], "notes_on_the_results": {"notes": ["The strongest bonds, judged by their lengths, form separate C₇H₃ONBr₂ groups, and the shortest contact between those is H–N at 2.06 Å. Between atoms other than H it is O–N at 2.81 Å.", "No moments survive from a start with parallel spins.", "The band gap is indirect, from the zone-boundary point k = (0.5, −0.5, 0) to a point near k = (0.22, 0.11, −0.18). The least direct gap lies at a point near k = (0.2, 0, −0.11). Here k is in the reciprocal axes of the conventional cell."]}, "run_times": {"relaxation_and_ground_state": ["The learned potential PET-MAD, first guess at the structure, which DFT may not use (56 atoms): 43 s on 4 vCPUs (AMD EPYC).", "r²SCAN+rVV10 single point (56 atoms, 12 k-points, spin-polarised): 10 s on 16 vCPUs (AMD EPYC).", "r²SCAN+rVV10 relaxation, 3 runs (56 atoms): from 10 s (18 k-points, 2 steps) to 29 s (12 k-points, 11 steps) on 16 vCPUs (AMD EPYC), summing to 59 s.", "r²SCAN+rVV10 single point with band energies, 2 runs (56 atoms, 18 k-points): 22 s (bands at 96 k-points) and 25 s (bands at 60 k-points) on 16 vCPUs (AMD EPYC).", "Together these used 34 vCPU-minutes."]}}